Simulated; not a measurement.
{"formula": "SrSnTeO6", "space_group": "P312", "property": "relaxed structure and formation energy", "method": {"name": "r²SCAN", "program": "our DFT code", "known_error": "On oxides and halides in our tests, it missed measured formation enthalpies by 0.07 eV per atom and volumes by 1% on average. Its competing phases and elements may have used any of our builds. Put on one zero, their energies agreed within 0.13 meV per atom in nine of ten, but about one magnetic run in fifty ended in another state."}, "notes": ["A learned potential took the relaxation's first steps, and DFT finished it. No distortion of lower symmetry was looked for, except any that an order of spins or orbitals brings, so the crystal may be unstable against one.", "The values with spin–orbit coupling rest on a further run, with no atom moved. All the others leave it out. In our tests on six compounds, our DFT code and VASP differed by 0.01 eV per atom on average in the coupling's effect on the formation energy.", "The hull is built from a list of measured and predicted phases of these elements, in the same method. Most of those were relaxed by a learned potential and then loosely by DFT, which in a few left the potential's cell as it was.", "Our list of phases has no other structure of this formula, so none was compared.", "The gap in r²SCAN is typically 20 to 30% too narrow, by our tests."], "values": {"formation_energy_eV_per_atom": -1.959, "energy_above_hull_meV_per_atom": 0, "cohesive_energy_eV_per_atom": 4.67, "band_gap_eV": 3.48, "gap_is_direct": false, "least_direct_gap_eV": 3.64, "density_g_per_cm3": 5.43, "volume_Å3_per_atom": 14.61, "magnetic_order": "none", "formation_energy_with_spin_orbit_eV_per_atom": -1.949, "band_gap_with_spin_orbit_eV": 3.48, "least_direct_gap_with_spin_orbit_eV": 3.64, "dimensions_of_bonding": 3, "is_polar": false, "nearest_neighbours_Å": {"Te–O": 1.94, "Sn–O": 2.07, "Sr–O": 2.55}, "neighbours": {"Sr": "6 O at 2.55 Å [SrO₆ octahedron, angles 86 to 97°]", "Sn": "6 O at 2.07 Å [SnO₆ octahedron, angles 77 to 96°]", "Te": "6 O at 1.94 Å [TeO₆ octahedron, angles 83 to 96°]", "O": "1 Te at 1.94 Å, 1 Sn at 2.07 Å (Te–O–Sn 100°) and 1 Sr at 2.55 Å"}, "lowest_mixture_of_other_formulas": [{"formula": "SrTeO4", "space_group": "Pbcn", "share_of_atoms": 0.667, "formation_energy_eV_per_atom": -1.962, "structure_is_from": "the Materials Project"}, {"formula": "SnO2", "space_group": "P4_2/mnm", "share_of_atoms": 0.333, "formation_energy_eV_per_atom": -1.869, "structure_is_from": "the Materials Project"}], "energy_above_that_mixture_meV_per_atom": -28}, "structure": {"cell": {"a": 5.319, "c": 5.368}, "sites": [["Sr", "1a", 0, 0, 0], ["Sn", "1d", "1/3", "2/3", 0.5], ["Te", "1f", "2/3", "1/3", 0.5], ["O", "6l", 0.3847, 0.0186, 0.705]], "relaxed_in": "r²SCAN", "before_relaxation": {"source": "a calculated one, made by putting other elements into a structure from the Materials Project or the Crystallography Open Database and relaxing it with the learned potential PET-OMat", "space_group": "P312", "cell": {"a": 5.386, "c": 5.423}, "sites": [["Sr", "1a", 0, 0, 0], ["Sn", "1d", "1/3", "2/3", 0.5], ["Te", "1f", "2/3", "1/3", 0.5], ["O", "6l", 0.3848, 0.0186, 0.7064]]}}, "notes_on_the_results": {"notes": ["Through its 6 O, Sr shares corners with 6 Sn and 6 Te. Through its 6 O, Sn shares edges with 3 Te, and corners with 6 Sr. Through its 6 O, Te shares edges with 3 Sn, and corners with 6 Sr.", "The formation energy is relative to fcc Sr (ferromagnetic in r²SCAN, unlike the real metal; the moments lower that metal by about 8 meV per Sr atom), grey Sn, trigonal Te and O₂ molecules.", "The relaxed crystal is itself among the listed phases, one from OQMD.", "No moments survive from a start with parallel spins.", "The band gap is indirect, from a point near k = (0.66, −0.32, 0.23) to Γ. The least direct gap lies at Γ. Here k is in the reciprocal axes of the conventional cell."]}, "run_times": {"relaxation_and_ground_state": ["The learned potential PET-MAD, first guess at the structure, which DFT may not use (9 atoms): 11 s on 4 vCPUs (Intel Xeon).", "Our DFT code, r²SCAN single point, 3 runs (9 atoms): from 3 s (4×4×4 k-mesh) to 12 s (7×7×7 k-mesh) on 4 vCPUs, summing to 23 s.", "Our DFT code, r²SCAN relaxation (9 atoms, 81 k-points, 5 steps): 7 s on 4 vCPUs (Intel Xeon 6975P-C).", "Our DFT code, r²SCAN single point with band energies (9 atoms, 81 k-points, bands at 66 k-points): 7 s on 16 vCPUs (AMD EPYC).", "Our DFT code, r²SCAN single point with band energies, 2 runs (9 atoms, 81 k-points): 7 s (bands at 15 k-points) and 8 s (bands at 21 k-points) on 4 vCPUs.", "Our DFT code, r²SCAN+SOC single point with band energies (9 atoms, 4×4×4 k-mesh, bands at 11 k-points): 11 s on 4 vCPUs (AMD EPYC 9R45).", "Together these used 6.3 vCPU-minutes."]}}